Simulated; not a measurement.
{"formula": "V6W5Al", "space_group": "Cmmm", "property": "Bader charges", "method": {"name": "r²SCAN, with Bader's analysis of the density", "program": "our DFT code", "known_error": "In our tests on over 100 crystals, our DFT code's and VASP's mean charges of an element differed by 0.01 e in the median, and by about 0.3 e at most, in perchlorates, where our DFT code's match a calculation with all the electrons."}, "notes": ["Sites are numbered by element in the order of the structure's list, and are given only where an element's atoms differ by 0.05 e or more.", "A Bader charge is not an oxidation state: in a salt it's usually smaller, and in an alloy it also counts how the atoms share the space.", "Our own script averages the atoms' charges, and gives any maximum of the density on a bond between two like atoms of a non-metal or metalloid to those atoms.", "Electrons between the atoms, as in an electride, count as an atom's unless the density has a maximum there.", "The values leave out spin–orbit coupling."], "caution": "The crystal's structure or ground state is in some doubt; see the notes after the results.", "structure": {"cell": {"a": 4.326, "b": 13.058, "c": 6.122}, "sites": [["V", "4k", 0, 0, 0.2419], ["V", "8n", 0, 0.3317, 0.2495], ["W", "2b", 0.5, 0, 0], ["W", "4i", 0, 0.1661, 0], ["W", "4j", 0, 0.163, 0.5], ["Al", "2c", 0.5, 0, 0.5]], "relaxed_in": "r²SCAN", "starting_structure": "a calculated one from the Alexandria database"}, "values": {"mean_charges_e": {"V": 0.7, "W": -0.91, "Al": 0.36}, "charges_of_unlike_sites_e": {"V1": 0.66, "V2": 0.72, "W1": -1.05, "W2": -0.72, "W3": -1.03}, "mean_basin_volumes_Å3": {"V": 10.5, "W": 19.5, "Al": 12.1}}, "ground_state": {"method": "r²SCAN", "program": "our DFT code", "energy_above_hull_meV_per_atom": 50, "magnetic_order": "none"}, "notes_on_the_results": {"notes": ["The remaining notes are on the crystal's structure and ground state.", "Another structure of this formula, one built by analogy with a form of V₆Cr₅Al, in space group Immm, lies 12 meV per atom below the crystal."]}, "run_times": {"this_property": ["Our DFT code, r²SCAN single point with Bader charges (12 atoms, 540 k-points): 18 s on 16 vCPUs (AMD EPYC)."]}}